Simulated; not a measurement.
{"formula": "C4H5N9Zn", "space_group": "P2_1/c", "property": "refractive index and optical absorption", "method": {"name": "r²SCAN+rVV10 by independent particles, moved to HSE06's gap, without excitons, local fields, phonons or spin–orbit coupling", "program": "dft", "known_error": "In our tests on 54 crystals with direct gaps over 1.2 eV, it missed the refractive index measured below the gap by 3% on average, while Abbe numbers were about a quarter too high, and absorption near the edge was often only half the measured."}, "notes": ["Local fields would lower the index and the absorption most for light polarised perpendicular to its layers. In our tests on four layered semiconductors, that index less the one within the layers was 0.2 to 0.6 too high, so a large birefringence may be half the real one, and a small one many times too small or of the wrong sign.", "Coordinates of k are in the reciprocal axes of the conventional cell.", "The remaining notes are on the crystal's structure and ground state.", "The gap in r²SCAN+rVV10 is typically 20 to 30% too narrow, by our tests."], "structure": {"cell": {"a": 7.669, "b": 13.681, "c": 10.192, "beta": 129.6}, "sites": [["Zn", "4e", 0.0185, 0.1363, 0.4586], ["C", "4e", 0.016, 0.7462, 0.7954], ["C", "4e", 0.2111, 0.6958, 0.8259], ["C", "4e", 0.4375, 0.571, 0.3167], ["C", "4e", 0.4578, 0.6633, 0.4025], ["N", "4e", 0.0784, 0.2287, 0.634], ["N", "4e", 0.0969, 0.1818, 0.3172], ["N", "4e", 0.246, 0.5472, 0.1635], ["N", "4e", 0.2548, 0.2085, 0.2075], ["N", "4e", 0.2819, 0.0418, 0.6305], ["N", "4e", 0.2647, 0.1548, 0.316], ["N", "4e", 0.3088, 0.7383, 0.2748], ["N", "4e", 0.4104, 0.5002, 0.6224], ["N", "4e", 0.4871, 0.0699, 0.7587], ["H", "4e", 0.1506, 0.6304, 0.7458], ["H", "4e", 0.3324, 0.671, 0.9583], ["H", "4e", 0.3954, 0.721, 0.7493], ["H", "4e", 0.3651, 0.1854, 0.0093], ["H", "4e", 0.4034, 0.6481, 0.477]], "relaxed_in": "r²SCAN+rVV10", "starting_structure": "a measured one from the Crystallography Open Database"}, "values": {"refractive_index_at_long_wavelengths": 1.66, "electronic_permittivity": 2.77, "refractive_index_at_589_nm": 1.68, "refractive_index_at_589_nm_by_polarisation": {"at 9° from c": 1.65, "along b": 1.69, "nearly perpendicular to the bc plane": 1.71}, "birefringence_at_long_wavelengths": 0.054, "birefringence_at_589_nm": 0.058, "abbe_number": 46, "onset_of_direct_absorption_at_1_per_μm_eV": 5.68, "onset_above_band_gap_eV": 0.06, "onset_of_direct_absorption_at_10_per_μm_eV": 6.6, "direct_absorption_at_589_nm_per_μm": 0, "efficiency_of_an_ideal_solar_cell_0.5_μm_thick_by_direct_absorption_percent": 0.0}, "ground_state": {"method": "r²SCAN+rVV10", "program": "dft", "energy_above_hull_meV_per_atom": 242, "magnetic_order": "none"}, "notes_on_the_results": {"notes": ["Every transition is moved up by 1.27 eV, which makes the least direct gap 5.66 eV, as in HSE06. The band gap in HSE06 is 5.62 eV, and without phonons nothing is absorbed between the two.", "The transition across r²SCAN+rVV10's least direct gap, at a point near k = (0.08, 0, 0.22), is weak: its Kane energy 2|p|²/m is 0.05 eV, as a mean over polarisations. That is summed over the 2 transitions within about 0.03 eV of the lowest. The first transition at that point whose mean Kane energy is 1 eV or more lies 0.99 eV higher.", "The polarisations' onsets lie close together: their spread, from where one reaches 1 per μm to where all do, is 0.05 eV.", "Up to 13 eV, the mean ε₂, smoothed by 0.1 eV, has peaks of 1.5 at 6.7 eV and 3.8 at 7.9 eV.", "The onsets share the error of HSE06's gap. In our tests on crystals other than halides to which it gave 4 to 6 eV, HSE06 missed 14 measured band gaps by 0.4 eV on average, nearly always too narrow, and 28 edges of absorption by as much, either way.", "The remaining notes are on the crystal's structure and ground state.", "Its volume ends 7% smaller than in the measured structure from which it began. The calculation leaves out thermal and zero-point expansion."]}, "run_times": {"this_property": ["HSE06 single point with band energies (76 atoms, 8 k-points, bands at 5 k-points): 29 s on 32 vCPUs (AMD EPYC).", "r²SCAN+rVV10 single point with independent-particle optics (76 atoms, 20 k-points, 349 bands, k·p interpolation between the k-points): 90 s on 16 vCPUs (AMD EPYC).", "r²SCAN+rVV10 single point with independent-particle optics (76 atoms, 20 k-points, 1 k-point for the optics, 118 empty bands): 52 s on 16 vCPUs (AMD EPYC).", "Together these used 53 vCPU-minutes."]}}